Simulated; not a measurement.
{"formula": "VTeI", "space_group": "P2_1/m", "property": "Bader charges", "method": {"name": "r²SCAN+rVV10, with Bader's analysis of the density", "program": "our DFT code", "known_error": "In our tests on over 100 crystals, our DFT code's and VASP's mean charges of an element differed by 0.01 e in the median, and by about 0.3 e at most, in perchlorates, where our DFT code's match a calculation with all the electrons."}, "notes": ["A Bader charge is not an oxidation state: in a salt it's usually smaller, and in an alloy it also counts how the atoms share the space.", "Our own script averages the atoms' charges, and gives any maximum of the density on a bond between two like atoms of a non-metal or metalloid to those atoms.", "The values leave out spin–orbit coupling.", "The remaining notes are on the crystal's structure and ground state.", "Without a U, the gap in r²SCAN+rVV10 of a compound with moments on an open d shell can be several times too narrow.", "r²SCAN+rVV10 can choose the wrong magnetic order, or give one to a crystal that really has none."], "structure": {"cell": {"a": 6.608, "b": 3.934, "c": 6.716, "beta": 90.68}, "sites": [["V", "2e", 0.2057, 0.25, 0.4987], ["Te", "2e", 0.9129, 0.25, 0.7593], ["I", "2e", 0.5816, 0.25, 0.2745]], "relaxed_in": "r²SCAN+rVV10", "starting_structure": "a calculated one from the Alexandria database"}, "values": {"mean_charges_e": {"V": 1.2, "Te": -0.68, "I": -0.52}, "mean_basin_volumes_Å3": {"V": 12.0, "Te": 37.3, "I": 38.0}}, "ground_state": {"method": "r²SCAN+rVV10", "program": "our DFT code", "energy_above_hull_meV_per_atom": 58, "magnetic_order": "ferromagnetic"}, "run_times": {"this_property": ["Our DFT code, r²SCAN+rVV10 single point with Bader charges (6 atoms, 224 k-points, spin-polarised): 44 s on 16 vCPUs (Intel Xeon)."]}}